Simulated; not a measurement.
{"formula": "Tl4SiS4", "space_group": "Cc", "property": "point defect", "of": {"defect": "Cl on S's site", "site": ["S", "4a", 0.3523, 0.3484, 0.6271]}, "method": {"name": "r²SCAN+rVV10 supercell at one k-point, searched from several starting structures in PBEsol, corrected for its size, and set against HSE06's band edges", "program": "VASP 6.6.1, with our DFT code for the band edges and the permittivity, and pydefect 0.10.1 for the correction"}, "notes": ["Charges from +3 to −1 were calculated, in a supercell of 54 atoms whose images lie 11.2 Å apart. There, at one mean-value k-point, away from Γ, VASP relaxed 18 defect structures with PBEsol, and then, with r²SCAN+rVV10, the best at each charge that the defect held. A relaxation stops, often at its first step in the second functional, once it is predicted to gain under 4 meV more in the first or 8 meV in the second, and that gain is counted. One that runs out of steps may have up to 50 meV left. The size correction (after Kumagai and Oba) uses a static permittivity of 20 to 35 by axis. Of three sites it is on the one that is lowest at a charge of +1, by 0.03 and 0.12 eV in PBEsol. Its other charges were started only there, and on another site its levels may differ. Of the four sites that S has, only three were calculated.", "Only the nearest neighbours are listed, so longer bonds may be left out. In such a compound of Tl, HSE06's gap may be too wide as well as too narrow, and the levels' depths err with it. The edges' error also passes into the formation energies of charged states, and of those with a shallow or localised carrier.", "The remaining notes are on the crystal's structure and ground state.", "The gap in r²SCAN+rVV10 is typically 20 to 30% too narrow, by our tests.", "With spin–orbit coupling a gap in r²SCAN+rVV10 is usually too narrow, so it needn't be nearer the real one than the gap without."], "caution": "Some of these results are doubtful; see the notes after them.", "values": {"host_band_gap_eV": 2.44, "stable_charges": [1, -1], "further_charges_may_be_stable": true, "transition_levels": [{"charges": "+1/-1", "above_valence_band_eV": 1.85, "below_conduction_band_eV": 0.59}], "formation_energy_with_fermi_level_at_valence_band_top_eV": {"+1": -0.81, "-1": 2.9}, "formation_energy_with_fermi_level_in_mid_gap_eV": 0.42, "growth_for_these_energies": {"favours_the_defect": "most", "chemical_potentials_from_elements_at_0_K_eV": {"Cl": -2.35, "S": -1.33}, "in_equilibrium_with": ["elemental Si", "solid TlCl from the Materials Project"]}}, "structure": {"cell": {"a": 12.526, "b": 11.184, "c": 7.513, "beta": 112.79}, "sites": [["Tl", "4a", 0, -0.0022, 0], ["Tl", "4a", 0.0902, 0.2909, 0.4738], ["Tl", "4a", 0.1625, 0.374, 0.9953], ["Tl", "4a", 0.2967, 0.1133, 0.9042], ["Si", "4a", 0.3731, 0.2102, 0.4487], ["S", "4a", 0.2066, 0.1475, 0.2644], ["S", "4a", 0.3523, 0.3484, 0.6271], ["S", "4a", 0.456, 0.2779, 0.2709], ["S", "4a", 0.4693, 0.0641, 0.6211]], "relaxed_in": "r²SCAN+rVV10", "starting_structure": "a calculated one from the Materials Project"}, "ground_state": {"method": "r²SCAN+rVV10", "program": "our DFT code", "energy_above_hull_meV_per_atom": 0, "magnetic_order": "none"}, "notes_on_the_results": {"notes": ["Aligned by the mean electrostatic potential, HSE06's valence-band top lies 0.21 eV below r²SCAN+rVV10's, and its conduction-band bottom 0.12 eV above r²SCAN+rVV10's, whose gap is 2.11 eV with the supercell's settings. These values leave out spin–orbit coupling, which narrows the ground state's gap by 0.27 eV. Unless it is said below, a deep level stays put while those edges move, so its depth changes by that edge's shift.", "The level (+1/−1) is where those two charges cross, but the charge 0 may be stable between them, since the search for a trapped electron found only one that has at most a quarter of its orbital on any one atom, and whose depth this method can't give. Such a carrier can still be a small polaron that one atom shares with its neighbours. By r²SCAN or r²SCAN+rVV10, with the self-interaction taken out, most that we examined had over two thirds of their orbital on seven atoms. The charge of −1 may not be stable at all, since the state at a charge of 0 may lie lower.", "At a charge of +1, it has 1 Si at 2.18 Å, where S had 1 Si at 2.13 Å. At a charge of −1, it has 6 Tl at 2.94 to 3.54 Å, where S had 1 Si at 2.13 Å and 3 Tl at 2.94 to 3.59 Å (of which 1 Si is now 3.88 Å away), and lies 1.7 Å off the site.", "These further numbers aren't settled. A state at a charge of 0 isn't counted, since a carrier might trap itself more deeply. If it is counted, then by r²SCAN+rVV10's own states, at +1, 0 and −1, the metastable (+1/0) lies 0.13 eV below the conduction-band bottom. At a charge of 0 the search for a trapped electron found one that is bound by 0.30 eV, but only 25% of it lies on its leading atom. The distortion that traps the electron costs 0.61 eV, so that its light would peak at 1.54 eV.", "Cl₂ is taken as no richer than at 1000 K and 1 bar, and all else is at 0 K. With the Fermi level less than 0.81 eV above the valence-band top its energy is below zero, so it would form until it had pushed the Fermi level back."], "on_the_method": {"known_error": "Twenty donors' levels were 0.15 eV from measured ones on average, but the seven deeper than 0.1 eV were 0.4 off and the worst 1.4; formation energies were 0.5 eV off for Schottky and Frenkel pairs, nearly all in halides, and a like calculation of neutral oxygen vacancies was 0.8 eV off."}}, "run_times": {"this_property": ["Our DFT code, r²SCAN single point (18 atoms, 24 k-points): 22 s on 4 vCPUs (AMD EPYC).", "Our DFT code, r²SCAN single point (18 atoms, 80 k-points): 15 s on 16 vCPUs (AMD EPYC).", "Our DFT code, r²SCAN single point with band energies, 3 runs (18 atoms, 24 k-points): from 13 s (bands at 27 k-points) to 25 s (bands at 68 k-points) on 16 vCPUs (AMD EPYC), summing to 58 s.", "Our DFT code, HSE06 single point with band energies (18 atoms, 3×3×3 k-mesh, bands at 3 k-points): 2.0 min on 16 vCPUs (AMD EPYC).", "Our DFT code, r²SCAN single point with band energies (18 atoms, 36 k-points, bands at 4 k-points): 28 s on 4 vCPUs (Intel Xeon).", "Our DFT code, r²SCAN DFPT Γ-point phonons, permittivity and Born charges with their ground state (18 atoms, 36 k-points, further k-points of its own for the field's response): 93 s on 16 vCPUs (Intel Xeon).", "Our DFT code, r²SCAN DFPT Γ-point phonons with their ground state (18 atoms, 120 k-points): 92 s on 16 vCPUs (AMD EPYC).", "pydefect, finite-size charge corrections, 20 runs: 2 to 4 s each on 4 vCPUs (Intel Xeon), summing to 48 s.", "Its runs, timed or not, include those on the perfect crystal, and any on an element, but not those behind its hull of competing phases."]}}